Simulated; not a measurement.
{"film": "amorphous In–Zn oxide (In:Zn = 1:3)", "defect": "an oxygen vacancy", "method": "Plane-wave PAW DFT in VASP 6.6.1, with the potentials In_d, Ga_d_GW, Zn, O and H, at 450 eV, in a periodic amorphous cell of about 72 metal atoms, made self-consistent at the one k-point (¼, ¼, ¼). Each run begins with a rough one in PBEsol, which in a charged cell gives a BRMIX warning, as it starts from neutral atoms. Every run is a single point at a structure that r²SCAN relaxed in our DFT code, in a cell that a learned potential had quenched. A defect's structure is a minimum from a search about one site. It needn't be the lowest there, nor its charge the stable one. The cell has one defect for about 100 O, and a uniform background cancels any charge. Its O are matched to the perfect film's by the least movement, which also names any vacant site, and a distance from the defect is from the nearest of that site and its H. r²SCAN and LAK are meta-GGAs, and HSE06 is a screened hybrid. A shift is a core electron's binding energy, as XPS sees it, less its element's mean in the perfect cell. An initial-state shift has no hole, and is that of the depth of r²SCAN's 1s level, for the metals too. A shift with the hole comes from the cost in total energy of taking an electron from one atom's O 1s, In 3d, Ga 2p or Zn 2p shell and out of the cell, while the valence electrons relax, without spin, and the atoms and the other core electrons are held. That cost less the 1s level's depth is set against its mean over eight O, or two atoms of that metal, drawn at random from the perfect cell, and the difference is added to the initial-state shift. A defect's cell is aligned with the perfect one on the levels of the half of the atoms that lie furthest from the defect. The atoms described are any hydroxyl's O, the nearest metal to any H on metal and, where electrons are trapped, the nearby metal or pair of metals whose spheres gain most s electrons in r²SCAN. Beside an H, those must also match the metals that hold the electrons in our DFT code. If that leaves no O or no metal, the most changed one is added, which is that within 4 Å whose 1s level the defect moves most, up or down. In, Ga and Zn count as bonded to O within 2.65, 2.35 and 2.5 Å, and to H within 2.45, 2.2 and 2.25, and H to O within 1.3.", "film's_making": "The film is modelled by 7 cubic, periodic and stoichiometric cells of 153 atoms, with no surface and no hydrogen of their own. A learned potential cooled each from a melt, at 30 K/ps from 1,900 to 700 K, at no pressure. Most compositions were cooled more slowly, but those like this one then tend to crystallise. 3 more of this film's cells were dropped for beginning to crystallise. r²SCAN relaxed the cells to zero pressure, though a cube keeps a shear stress of about 1 GPa, and aged them: it put a vacancy (neutral, and +2) or a proton at each O, or a hydride beside each metal atom, relaxed, undid that and relaxed again, and kept any form that was over 0.04 eV lower with no O–O or metal–metal bond. A wider search can still find lower ones. A sputtered or ALD film isn't made so, and its structure may differ.", "known_errors": "An initial-state shift can have the wrong sign beside a defect: in our first 450 or so defects, r²SCAN's hole added 0.4 to 1.0 eV at a hydroxyl, and took 0.3 to 1.0 eV from a metal with trapped electrons, 0.2 ± 0.1 from a hydride's metal and 0.1 ± 0.2 from an O beside a vacancy. Beside a charged defect that was alone, with no free carriers, the shifts would be roughly 0.2 eV higher for each positive charge and lower for each negative one, which can be 100% of them, and that isn't added. The few drawn atoms leave the zero of the shifts with a hole unsure by about 0.04 eV, or 8% of a shift of 0.5 eV. In five defects' cells, a cutoff of 600 eV or four k-points moved r²SCAN's shifts by at most 0.01 eV, or 2% of their mean size. Between gases, such shifts were within about 5% of those of PySCF with all electrons, though each metal had only two or three gases. No larger cell was tried, and no second code has repeated a film.", "lab_check": "Against hydroxyls' measured O 1s shifts in eight crystalline hydroxides and oxyhydroxides, r²SCAN's were 14% (0.16 eV) off on average, mostly too small, which passes our bar of 25%. LAK's and HSE06's were 12% off. In amorphous InGaZnO₄, ZnGa₂O₄ and ZnAl₂O₄, seven separations of O 1s from a metal's line, less the same in that metal's own oxide, were 92% (0.23 eV) off in r²SCAN, which misses that bar, though the sources themselves scatter by 0.1 to 0.3 eV. The shifts of metal–metal bonds in GaSe and InSe had the right sign and were 33% too small, but are too few for a test. No shift at a vacancy or a hydride was checked.", "series": "XPS shifts: oxygen vacancies in amorphous In–Zn oxide (In:Zn = 1:3)", "cell": {"name": "cell 4, site 77", "atoms_with_no_defect": "In18 Zn54 O81", "side_Å": 12.36, "film's_density_g/cm³": 6.03}, "charge": "+2", "metals_about_the_vacant_site_in_the_perfect_film": "InZn3", "atoms_within_4_Å_of_the_defect_or_described_below,_by_their_numbers_in_this_cell,_xyz_in_Å": "the vacant site: 0.00 0.00 0.00; Zn 68: -0.98 1.74 -0.64; In 4: 0.76 1.15 1.69; Zn 39: -1.65 -1.53 -0.30; Zn 47: 1.55 -1.61 -0.95; O 134: -1.27 1.61 1.37; O 95: -2.14 0.06 -1.33; O 111: 0.88 -0.89 2.24; O 80: 1.09 2.45 0.02; O 112: -0.13 -2.55 -0.94; O 116: 2.08 0.02 -1.84; O 126: -0.35 2.03 -2.44; In 12: 2.99 1.43 -0.57; Zn 20: 0.75 0.49 -3.25; O 88: -2.58 -1.97 1.30; O 84: 3.03 -1.74 0.22; O 140: 2.94 1.14 1.58; Zn 27: -1.97 -0.85 -3.03; O 124: -0.14 -1.22 -3.64; In 6: 3.08 -0.96 2.17; O 120: -2.56 2.94 -0.83", "about_this_form": ["A wider search in r²SCAN has since found a lower form at this site and charge.", "The film doesn't go back once this defect is undone, so its changes include a lasting rearrangement."], "atoms": [{"line": "O 1s of atom 95", "is": "the most changed O within 4 Å", "neighbours_(and_how_many_O_each_metal_has)": "Zn at 1.94 Å (4 O), Zn at 1.96 Å (3 O), Zn at 2.16 Å (5 O), In at 2.27 Å (6 O)", "from_the_defect_Å": 2.52, "in_the_perfect_film": "Zn at 1.99 Å (5 O), Zn at 2.04 Å (4 O), Zn at 2.08 Å (4 O), In at 2.19 Å (6 O)", "moved_from_there_Å": 0.65, "initial-state_shift_in_r²SCAN_eV": 0.18, "of_which_the_change_from_the_perfect_film_eV": 0.71, "shift_with_the_hole_eV": {"r²SCAN": 0.08, "LAK": 0.09, "HSE06": 0.08}}, {"line": "Zn 2p of atom 39", "is": "the most changed metal within 4 Å", "neighbours": "O at 1.90, 1.93 and 1.96 Å; nearest metal Zn at 2.83 Å", "from_the_defect_Å": 2.27, "in_the_perfect_film": "O at 1.93, 1.95, 1.98 and 2.04 Å; nearest metal Zn at 2.69 Å", "moved_from_there_Å": 0.31, "initial-state_shift_in_r²SCAN_eV": 0.62, "of_which_the_change_from_the_perfect_film_eV": 0.8, "shift_with_the_hole_eV": {"r²SCAN": 0.53, "LAK": 0.54, "HSE06": 0.59}}], "other_atoms_within_4_Å": {"columns": "the atom (and its neighbours), its distance from the defect in Å, its initial-state shift in r²SCAN, and the change in that from the perfect film, in eV", "rows": ["Zn 68 (5 O, was 4 O) 2.09 -0.08 0.16", "In 4 (5 O) 2.18 0.35 0.15", "Zn 47 (4 O) 2.43 0.29 0.42", "O 134 (InZn3) 2.47 0.04 -0.14", "O 111 (In3Zn) 2.56 0.04 0.18", "O 80 (In2Zn2, was InZn3) 2.68 0.36 0.20", "O 112 (InZn3) 2.72 0.36 0.44", "O 116 (InZn3) 2.78 0.17 0.21", "O 126 (InZn3) 3.19 -0.12 0.31", "In 12 (5 O) 3.37 0.10 -0.12", "Zn 20 (4 O) 3.37 -0.10 0.17", "O 88 (InZn3) 3.49 0.15 0.12", "O 84 (In2Zn2) 3.50 0.02 -0.06", "O 140 (In3Zn) 3.52 0.48 -0.22", "Zn 27 (4 O, was 5 O) 3.71 -0.03 0.45", "O 124 (InZn3) 3.84 0.04 0.26", "In 6 (6 O) 3.89 -0.22 -0.17", "O 120 (In2Zn2, was In3Zn2) 3.99 -0.12 -0.27"]}, "initial-state_shifts_in_r²SCAN_of_the_cell's_80_O": {"mean_change_from_the_perfect_film_of_the_12_within_4_Å_eV": 0.15, "greatest_eV": {"here": 0.62, "at_the_same_sites_in_the_perfect_film": 0.7}, "number_over_+0.8_eV": {"here": 0, "at_the_same_sites_in_the_perfect_film": 0}}, "rough_addition_to_the_shifts_beside_the_defect_if_it_were_alone,_with_no_background_or_free_carriers,_as_a_point_charge_in_the_film's_calculated_static_permittivity_eV": 0.41, "mean_seconds_for_one_hole_on_16_vCPUs,_with_the_last_two_starting_from_r²SCAN's_orbitals": {"the start in PBEsol": 172, "r²SCAN": 332, "LAK": 480, "HSE06": 2006}, "run_times": ["r²SCAN ground state, with core levels and field gradients, in VASP, 2 runs (152 to 153 atoms): 417 to 445 s each on 16 vCPUs (AMD EPYC).", "single points with a core hole in r²SCAN, then LAK, then HSE06, in VASP, 2 runs (152 atoms): 2,797 to 3,186 s each on 16 vCPUs (AMD EPYC).", "LAK ground state, with core levels and field gradients, in VASP (152 atoms): 321 s on 16 vCPUs (AMD EPYC).", "HSE06 ground state, with core levels and field gradients, in VASP (152 atoms): 1,718 s on 16 vCPUs (Intel Xeon)."]}